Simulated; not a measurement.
{"material": "amorphous SiO₂/largely crystalline HfO₂ with an oxide layer of 50% Lu and 50% V", "family": "dipole layers between amorphous silica and largely crystalline hafnia", "design": {"dopant": "V", "codopant": "Lu", "share": 50}, "added_cations_1e14_per_cm2": {"Lu": 3.63, "V": 3.63}, "method": "Learned potentials made this structure. NEP89 quenched the two films, and PET-MAD relaxed them, and then, with every mass set to 25 u, melted the middle of the stack at 5000 K, held it at 3200 K for 4.5 ps, cooled it to 1400 K in 9 ps and then to 100 K, and relaxed it. r²SCAN at 500 eV (PAW, Γ point, dipole correction) then relaxed it for up to 12 steps, towards 0.12 eV/Å. Atoms tagged 0 stayed where the potentials put them, and those tagged 2 moved as one body. The undoped stacks' and crystalline oxides' values were calculated beforehand in the DFT code, with the same PAW files. A threshold shift is the vacuum step of a blank, which is the same stack with a layer of HfO₂, less this stack's.", "check_against_measurements": "This method missed its check: for six elements, differences between mean shifts were 0.32 V off, where 0.25 was allowed and predicting no change gives 0.44. That supports a large change's direction, and not its size. The other quantities are unchecked. No measured shift was compared for Lu. No measured shift was compared for V.", "limits": "There is no silicon channel, gate metal or fixed charge, and the layer was put at the interface by hand. The potentials have no explicit long-range electrostatics. PET-MAD's energies favour large dipoles more than r²SCAN's do, so it probably exaggerates differences between layers. The slab's free faces can set its gap. The melt's height is fixed by an assumed volume for each oxide, which the added thickness mostly repeats.", "note": "This is one small glass. Its step scatters from glass to glass by 0.6 to 1.2 V, depending on the layer, so only the mean of many is a prediction. A state's shares are as the DFT code divides it among the atoms, and another division would give other shares.", "zero_of_the_shifts": "The blank only adds HfO₂ to HfO₂, which should shift nothing, yet its vacuum step lies 0.26 ± 0.05 V from that of the stack with no layer, for an unknown cause. So the zero of these shifts is unsure by about that much, and those from the blank were mostly more negative than the measured ones. This layer's mean shift is negative from the blank and positive from the stack with no layer, so the calculation doesn't show which way it moves a threshold.", "threshold_shift_of_all_cells_V": {"mean": -0.132, "standard_error": 0.076, "cells": 128, "mean_from_the_stack_with_no_layer": 0.132}, "r2SCAN": {"vacuum_step_hafnia_less_silica_eV": -1.585, "slab_gap_eV": 2.484, "highest_filled_state_shares": {"Si": 0.02, "O": 0.93, "Hf": 0.0, "V": 0.01, "Lu": 0.03}, "lowest_empty_state_shares": {"Si": 0.01, "O": 0.27, "Hf": 0.03, "V": 0.69, "Lu": 0.0}, "threshold_shift_V": -0.507, "largest_force_left_eV_per_angstrom": 0.104, "dopants": {"Lu": {"effective_coordination_number": 4.66, "oxygen_bond_angstrom": 2.175, "share_of_its_oxygens_on_Si": 0.5, "share_of_its_oxygens_on_Hf": 0.33}, "V": {"effective_coordination_number": 3.96, "oxygen_bond_angstrom": 1.712, "share_of_its_oxygens_on_Si": 0.12, "share_of_its_oxygens_on_Hf": 0.69}}, "Si_O_Si_bridges": 43, "oxygens_on_one_Si": 10, "O_O_bonds": 0}, "structure_from_the_learned_potentials": {"cell_angstrom": [10.5, 10.5, 30.0], "elements": "Si O Si Si Si O O O O Si O O Si O O O O O Si O O Si O O Si Si O Si O Si O O O O Si O O Si O Si O O O Si Si O Si Si Si O Si O O O Si O O O O O O O O Si O O O O O Si O O O Hf Hf Hf Hf Hf Hf O Hf O Hf O O O O O Hf Hf O O O O Hf O O O Hf O O O O O Hf O O O O Hf Hf Hf Hf O O O O O O O O Hf O Hf O O O Hf O O O O Hf O O O O Hf O Hf O O Hf O V Lu O O O Lu O O O V O O O O Lu O O Lu O O V O V O", "tags": "111101100011101111100011001001100010010001111001001111000110010000110111121221211111212122211222211112121211212212112211112112211122112222221222111111111111111111111111", "positions_angstrom": [[9.407, 8.157, 12.126], [7.988, 0.646, 12.326], [6.626, 7.69, 13.638], [2.756, 7.971, 9.539], [8.864, 7.868, 6.611], [10.386, 1.591, 11.445], [2.153, 8.008, 11.035], [5.533, 2.681, 6.948], [7.373, 4.471, 6.308], [2.384, 2.802, 9.164], [2.35, 10.469, 13.094], [9.133, 3.96, 10.557], [4.632, 5.688, 12.108], [10.433, 10.126, 8.839], [3.729, 9.281, 9.57], [8.375, 1.223, 9.876], [8.696, 8.228, 10.658], [3.108, 1.886, 10.264], [7.628, 7.639, 9.572], [9.747, 3.645, 5.659], [7.304, 3.575, 8.752], [9.928, 2.061, 6.04], [8.22, 7.698, 13.141], [0.17, 7.081, 12.327], [4.35, 5.27, 9.068], [6.373, 3.944, 7.459], [5.606, 6.933, 12.543], [0.784, 9.171, 7.827], [3.167, 4.187, 8.949], [1.838, 7.215, 12.395], [0.373, 3.948, 12.463], [6.188, 0.344, 5.93], [8.029, 0.079, 7.775], [1.421, 7.861, 8.512], [10.482, 3.219, 11.101], [2.064, 2.247, 7.7], [4.922, 0.519, 8.282], [5.971, 2.993, 12.919], [10.311, 8.581, 6.69], [8.949, 4.845, 6.441], [3.718, 6.763, 9.148], [1.986, 7.948, 13.867], [0.907, 9.668, 15.339], [8.427, 4.637, 9.298], [5.241, 9.872, 9.438], [1.906, 10.106, 7.144], [2.13, 1.106, 6.567], [7.214, 1.185, 11.012], [5.07, 1.144, 6.782], [5.334, 5.141, 7.8], [9.61, 0.717, 12.617], [6.184, 9.154, 14.099], [5.911, 0.28, 10.627], [7.643, 6.009, 9.778], [7.746, 10.481, 6.169], [3.649, 1.097, 5.984], [9.071, 6.394, 5.936], [4.964, 5.207, 10.584], [4.989, 4.298, 12.922], [9.815, 1.931, 7.668], [0.899, 1.515, 5.569], [7.136, 3.336, 14.041], [9.45, 4.824, 7.998], [9.256, 0.728, 8.607], [8.181, 7.773, 8.096], [7.981, 8.925, 5.729], [3.026, 6.046, 12.385], [6.624, 2.652, 11.474], [8.751, 1.072, 5.452], [2.284, 9.517, 14.369], [6.237, 8.53, 9.485], [0.98, 3.292, 9.842], [10.311, 1.056, 19.031], [7.058, 9.053, 24.119], [7.176, 0.03, 20.437], [8.808, 6.469, 23.02], [5.305, 1.217, 23.017], [5.379, 2.008, 18.849], [5.306, 6.466, 23.021], [8.948, 6.272, 20.833], [7.044, 5.185, 20.387], [8.606, 9.165, 19.911], [10.423, 10.194, 20.512], [6.681, 6.656, 14.882], [1.804, 10.348, 24.488], [8.842, 0.97, 21.029], [0.061, 5.06, 22.541], [1.765, 3.607, 20.685], [0.057, 9.056, 24.12], [1.806, 6.467, 23.024], [0.053, 10.309, 22.536], [2.973, 5.493, 18.703], [1.893, 6.181, 20.874], [3.554, 10.304, 22.534], [0.057, 3.803, 24.122], [7.058, 2.33, 22.73], [1.804, 2.654, 24.545], [5.217, 5.999, 20.896], [6.828, 6.486, 16.796], [9.818, 1.173, 16.648], [8.734, 3.843, 19.829], [8.808, 7.904, 24.547], [1.648, 0.822, 20.821], [5.306, 10.346, 24.49], [9.087, 2.451, 18.291], [0.058, 7.586, 22.73], [3.249, 4.812, 16.02], [0.455, 3.542, 18.529], [8.804, 10.346, 24.494], [3.612, 4.644, 20.375], [8.808, 1.218, 23.019], [3.557, 9.053, 24.118], [9.169, 7.485, 18.951], [1.806, 7.907, 24.548], [7.332, 6.439, 18.859], [8.787, 3.497, 16.454], [7.058, 10.303, 22.534], [3.556, 7.579, 22.732], [6.334, 4.485, 16.659], [0.169, 6.029, 18.779], [1.663, 7.111, 17.095], [1.721, 2.023, 19.253], [0.056, 2.337, 22.727], [1.486, 5.006, 17.13], [0.315, 5.382, 15.567], [7.057, 7.58, 22.731], [8.803, 5.095, 24.491], [2.009, 7.31, 19.122], [5.04, 0.176, 17.761], [0.514, 8.386, 19.903], [5.306, 2.654, 24.544], [3.553, 5.052, 22.538], [0.076, 4.777, 20.393], [3.407, 8.708, 19.012], [7.054, 5.054, 22.536], [3.556, 2.33, 22.73], [5.304, 5.095, 24.494], [3.555, 3.802, 24.121], [8.808, 2.654, 24.547], [1.804, 1.219, 23.016], [5.506, 7.941, 17.207], [5.307, 7.905, 24.544], [7.057, 3.801, 24.119], [1.806, 5.096, 24.501], [4.948, 9.068, 18.376], [5.287, 0.249, 15.131], [3.542, 9.699, 15.314], [5.991, 9.006, 19.679], [10.191, 9.055, 17.536], [0.109, 7.534, 15.764], [2.446, 2.986, 13.883], [9.895, 1.5, 13.973], [1.532, 3.006, 16.306], [7.212, 3.282, 15.799], [5.443, 1.15, 20.628], [5.736, 3.843, 19.645], [1.86, 0.526, 17.709], [3.541, 2.791, 19.025], [3.128, 1.662, 12.308], [8.724, 7.148, 16.888], [10.019, 9.616, 12.537], [0.207, 3.369, 14.426], [5.073, 1.695, 13.368], [4.213, 2.146, 16.044], [0.448, 10.48, 16.92], [6.715, 1.785, 16.279], [3.055, 3.204, 15.497], [7.402, 1.434, 18.855]]}, "structure_after_r2SCAN": {"cell_angstrom": [10.5, 10.5, 30.0], "elements": "Si O Si Si Si O O O O Si O O Si O O O O O Si O O Si O O Si Si O Si O Si O O O O Si O O Si O Si O O O Si Si O Si Si Si O Si O O O Si O O O O O O O O Si O O O O O Si O O O Hf Hf Hf Hf Hf Hf O Hf O Hf O O O O O Hf Hf O O O O Hf O O O Hf O O O O O Hf O O O O Hf Hf Hf Hf O O O O O O O O Hf O Hf O O O Hf O O O O Hf O O O O Hf O Hf O O Hf O V Lu O O O Lu O O O V O O O O Lu O O Lu O O V O V O", "tags": "111101100011101111100011001001100010010001111001001111000110010000110111121221211111212122211222211112121211212212112211112112211122112222221222111111111111111111111111", "positions_angstrom": [[9.448, 7.997, 12.045], [7.97, 0.438, 12.267], [6.747, 7.377, 13.608], [2.752, 7.956, 9.529], [8.864, 7.868, 6.611], [10.303, 1.5, 11.417], [2.212, 7.895, 11.037], [5.533, 2.681, 6.948], [7.373, 4.471, 6.308], [2.384, 2.802, 9.164], [2.332, 10.144, 12.895], [9.142, 3.924, 10.553], [4.668, 5.497, 12.094], [10.433, 10.126, 8.839], [3.708, 9.282, 9.589], [8.321, 1.19, 9.853], [8.729, 8.205, 10.597], [3.134, 1.85, 10.216], [7.626, 7.619, 9.559], [9.747, 3.645, 5.659], [7.304, 3.575, 8.752], [9.928, 2.061, 6.04], [8.272, 7.424, 12.992], [0.2, 6.899, 12.179], [4.35, 5.27, 9.068], [6.373, 3.944, 7.459], [5.607, 6.749, 12.569], [0.784, 9.171, 7.827], [3.167, 4.187, 8.949], [1.86, 6.965, 12.289], [0.431, 3.844, 12.425], [6.188, 0.344, 5.93], [8.029, 0.079, 7.775], [1.421, 7.861, 8.512], [10.47, 3.125, 11.08], [2.064, 2.247, 7.7], [4.922, 0.519, 8.282], [6.062, 2.843, 12.98], [10.311, 8.581, 6.69], [8.949, 4.845, 6.441], [3.718, 6.763, 9.148], [2.032, 7.627, 13.791], [1.067, 9.319, 15.25], [8.436, 4.62, 9.301], [5.222, 9.856, 9.42], [1.906, 10.106, 7.144], [2.13, 1.106, 6.567], [7.2, 1.097, 11.009], [5.07, 1.144, 6.782], [5.334, 5.141, 7.8], [9.591, 0.538, 12.563], [6.379, 8.822, 14.173], [5.805, 0.268, 10.672], [7.644, 5.992, 9.778], [7.746, 10.481, 6.169], [3.649, 1.097, 5.984], [9.071, 6.394, 5.936], [5.012, 5.118, 10.552], [5.073, 4.136, 12.937], [9.815, 1.931, 7.668], [0.899, 1.515, 5.569], [7.268, 3.084, 14.079], [9.45, 4.824, 7.998], [9.256, 0.728, 8.607], [8.181, 7.773, 8.096], [7.981, 8.925, 5.729], [3.04, 5.801, 12.274], [6.675, 2.562, 11.51], [8.751, 1.072, 5.452], [2.36, 9.228, 14.194], [6.24, 8.536, 9.487], [0.96, 3.213, 9.823], [10.642, 0.355, 18.849], [7.367, 8.294, 23.971], [7.481, -0.637, 20.286], [9.117, 5.71, 22.872], [5.614, 0.459, 22.869], [5.717, 1.363, 18.636], [5.615, 5.708, 22.873], [9.266, 5.581, 20.692], [7.359, 4.501, 20.22], [8.909, 8.491, 19.772], [10.726, 9.502, 20.358], [6.902, 6.272, 14.779], [2.114, 9.589, 24.34], [9.167, 0.281, 20.875], [0.37, 4.302, 22.393], [2.043, 2.924, 20.589], [0.366, 8.297, 23.972], [2.115, 5.709, 22.876], [0.362, 9.551, 22.388], [3.236, 4.812, 18.549], [2.218, 5.472, 20.733], [3.863, 9.546, 22.385], [0.366, 3.045, 23.974], [7.366, 1.572, 22.582], [2.113, 1.895, 24.397], [5.513, 5.253, 20.744], [7.113, 6.041, 16.679], [9.993, 0.673, 16.54], [9.042, 3.162, 19.758], [9.117, 7.146, 24.399], [1.941, 0.116, 20.682], [5.615, 9.587, 24.342], [9.363, 1.81, 18.185], [0.366, 6.827, 22.581], [3.445, 4.317, 15.798], [0.745, 2.874, 18.426], [9.113, 9.588, 24.346], [3.885, 3.956, 20.224], [9.117, 0.459, 22.871], [3.866, 8.295, 23.97], [9.472, 6.821, 18.847], [2.115, 7.149, 24.4], [7.635, 5.808, 18.728], [8.989, 3.072, 16.51], [7.367, 9.545, 22.386], [3.865, 6.821, 22.584], [6.519, 4.11, 16.573], [0.478, 5.367, 18.639], [1.974, 6.557, 17.019], [2.038, 1.38, 19.169], [0.365, 1.579, 22.579], [1.703, 4.44, 17.022], [0.534, 4.924, 15.492], [7.366, 6.822, 22.582], [9.112, 4.337, 24.343], [2.334, 6.665, 19.022], [5.312, -0.466, 17.533], [0.816, 7.678, 19.809], [5.616, 1.895, 24.396], [3.862, 4.294, 22.39], [0.372, 4.094, 20.254], [3.659, 8.15, 18.973], [7.363, 4.296, 22.388], [3.864, 1.572, 22.582], [5.613, 4.336, 24.346], [3.864, 3.044, 23.973], [9.117, 1.896, 24.399], [2.113, 0.461, 22.868], [5.608, 7.286, 17.113], [5.616, 7.146, 24.396], [7.366, 3.043, 23.971], [2.115, 4.338, 24.352], [5.176, 8.462, 18.261], [5.463, -0.093, 15.166], [3.681, 9.428, 15.036], [6.299, 8.355, 19.486], [10.562, 8.523, 17.468], [0.447, 7.101, 15.694], [2.611, 2.486, 13.7], [9.867, 1.27, 13.948], [1.75, 2.521, 16.133], [7.428, 2.896, 15.82], [5.76, 0.47, 20.44], [6.17, 3.166, 19.354], [2.187, 0.082, 17.499], [3.887, 2.114, 19.052], [3.419, 1.206, 12.143], [9.021, 6.672, 16.794], [10.036, 9.451, 12.493], [0.451, 3.016, 14.284], [5.222, 1.512, 13.435], [4.371, 1.713, 16.106], [0.682, 10.03, 16.891], [6.851, 1.438, 16.386], [3.276, 2.709, 15.328], [7.726, 0.717, 18.73]]}, "run_times": ["melt and quench of 2 cells with the learned potential PET-MAD, 64 runs (168 atoms): 2,407 to 5,410 s each on 4 vCPUs (AMD EPYC, Intel Xeon).", "r²SCAN relaxation, 128 runs (168 atoms): 108 to 1,601 s each on 16 vCPUs (AMD EPYC, Intel Xeon).", "HSE06 single point, 4 runs (168 atoms): 664 to 1,218 s each on 16 vCPUs (AMD EPYC, Intel Xeon)."]}